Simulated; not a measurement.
{"formula": "ZrVGe", "space_group": "P4/nmm", "property": "orbital make-up of the electronic states", "method": {"name": "r²SCAN, with Löwdin's projections of the states", "program": "our DFT code", "known_error": "In our tests on 61 crystals, our DFT code and VASP agreed within 0.05 eV on a centre and 1 point on a share nine times in ten, but another choice of orbitals often changes a share by 10 to 60% of itself, and typically moves a centre by 0.1 eV, or by 0.3 for an early metal's d and 0.7 for a metal's p."}, "notes": ["Our DFT code projects the states on free atoms' orbitals, made orthogonal by Löwdin's method, and our own script averages over energy, so counts and shares are approximate.", "A shell's centre is the mean energy of the middle 80% of its filled states, over all its element's atoms, and its marks are the means around their 10% and 90% points. Its count includes its share of the bonds, so a formally empty shell has one too.", "Energies are from the Fermi level, and states are counted down to −17 eV. A shell may have gaps between its marks, so its centre is a mean and needn't be a level. Weight in a distant band can pull a mark far out, and the centre too.", "Densities of states are of both spins, and are converged to about 5%, except beside narrow peaks and in dips. Those at the Fermi level are averaged over about 0.1 eV, so beside a steep edge they take in its tail.", "The rest of the states lies in shells that aren't named, such as most elements' outer s, or in no orbital, as between the atoms. Most metals' empty p shells aren't projected on, so their neighbours' counts and shares take in part of that weight."], "caution": "The crystal's structure or ground state is in some doubt; see the notes after the results.", "values": {"filled_shells": {"Zr 4d": {"electrons_per_atom": 3.1, "centre_eV": -1.9, "lower_mark_eV": -5.7, "upper_mark_eV": -0.5}, "V 3d": {"electrons_per_atom": 3.9, "centre_eV": -1.58, "lower_mark_eV": -3.6, "upper_mark_eV": -0.5}, "Ge 4s": {"electrons_per_atom": 1.3, "centre_eV": -9.16, "lower_mark_eV": -9.9, "upper_mark_eV": -7.2}, "Ge 4p": {"electrons_per_atom": 3.2, "centre_eV": -3.03, "lower_mark_eV": -4.7, "upper_mark_eV": -1.4}}, "states_at_the_fermi_level_per_eV_per_atom": 0.43, "mean_states_per_eV_per_atom_in_ranges_from_the_fermi_level": {"−1.5 to 0 eV": 1.05, "−0.3 to 0 eV": 0.45, "0 to 0.3 eV": 0.4, "0 to 1.5 eV": 0.65}, "shares_at_the_fermi_level_percent": {"V 3d": 55, "Zr 4d": 37, "Ge 4p": 4, "the rest": 4}, "states_at_the_fermi_level_per_eV_per_atom_of_its_element": {"Zr 4d": 0.48, "V 3d": 0.72, "Ge 4s": 0.003, "Ge 4p": 0.05}}, "structure": {"origin_choice": 2, "cell": {"a": 3.728, "c": 7.335}, "sites": [["Zr", "2c", 0.25, 0.25, 0.3609], ["V", "2a", 0.75, 0.25, 0], ["Ge", "2c", 0.25, 0.25, 0.7514]], "relaxed_in": "r²SCAN", "starting_structure": "a calculated one from the Open Quantum Materials Database"}, "ground_state": {"method": "r²SCAN", "program": "our DFT code", "energy_above_hull_meV_per_atom": 0, "magnetic_order": "antiferromagnetic"}, "notes_on_the_results": {"notes": ["Within 1.5 eV of the Fermi level the density of states, per eV and atom and averaged over about 0.1 eV, is highest (1.98) at −1.35 eV. It stays above half of that from −1.53 to −0.63 eV, which reaches beyond those 1.5 eV. Within 1.5 eV of the Fermi level it is lowest (0.38) at +0.15 eV.", "The remaining notes are on the crystal's structure and ground state.", "Only some starts reach its moments, and DFT often gives such a metal moments that the real one lacks, so this one's may not be real."]}, "run_times": {"this_property": ["Our DFT code, r²SCAN single point with density of states (12 atoms, 300 k-points, 1,620-point k-mesh for the density of states, spin-polarised): 37 s on 16 vCPUs (AMD EPYC)."]}}